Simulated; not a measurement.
{"formula": "Hg(AsF6)F", "space_group": "P2_1/c", "property": "spin–orbit splittings at the band edges", "method": {"name": "r²SCAN with spin–orbit coupling", "program": "dft", "known_error": "In our tests on 11 semiconductors with no atom heavier than tellurium, r²SCAN's split-off energies were typically 5% under the measured ones (in Carrier and Wei, arXiv:cond-mat/0403409), while its gaps are usually too narrow, and its spin splittings have had only one test against measurement (Sakano et al., arXiv:1205.3005)."}, "notes": ["The bands, and so the gap, were made self-consistent with spin–orbit coupling, with no atom moved.", "The crystal has an inversion, which with time reversal keeps every level twofold, so no band's spins are split.", "Coordinates of k are in the reciprocal axes of the conventional cell.", "The remaining notes are on the crystal's structure and ground state.", "The gap of a halide in r²SCAN+rVV10 is typically 25 to 35% too narrow, by our tests.", "With spin–orbit coupling a gap in r²SCAN+rVV10 is usually too narrow, so it needn't be nearer the real one than the gap without."], "caution": "The crystal's structure or ground state is in some doubt; see the notes after the results.", "structure": {"cell": {"a": 7.121, "b": 9.446, "c": 7.824, "beta": 107.1}, "sites": [["Hg", "4e", 0.1972, 0.2503, 0.4087], ["As", "4e", 0.3232, 0.5691, 0.6989], ["F", "4e", 0.1521, -0.002, 0.3004], ["F", "4e", 0.1926, 0.7269, 0.6615], ["F", "4e", 0.1457, 0.1804, 0.6437], ["F", "4e", 0.1795, -0.0087, -0.0104], ["F", "4e", 0.4695, 0.6285, 0.9033], ["F", "4e", 0.4372, 0.0956, 0.2325], ["F", "4e", 0.4909, 0.6325, 0.5958]], "relaxed_in": "r²SCAN+rVV10", "starting_structure": "a measured one from the Crystallography Open Database"}, "values": {"r²SCAN_gap_without_the_coupling_eV": 3.25, "r²SCAN_gap_with_the_coupling_eV": 3.06, "valence_top_at": "near k = (0.5, 0, −0.25)", "conduction_bottom_at": "Γ", "valence_spin_splitting_meV": 0, "valence_spin_splitting_coefficient_α_eV_Å": 0, "conduction_spin_splitting_meV": 0, "conduction_spin_splitting_coefficient_α_eV_Å": 0}, "ground_state": {"method": "r²SCAN+rVV10", "program": "dft", "energy_above_hull_meV_per_atom": 0, "magnetic_order": "none"}, "notes_on_the_results": {"notes": ["Without the coupling, neither edge is a threefold level that lies clear of the other bands, so no split-off energy is given.", "The remaining notes are on the crystal's structure and ground state.", "Its volume ends 6% smaller than in the measured structure from which it began. The calculation leaves out thermal and zero-point expansion.", "The ground state's band edges weren't searched for again with spin–orbit coupling, so its gap with that may be too wide."]}, "run_times": {"this_property": ["r²SCAN single point (36 atoms, 20 k-points): 15 s on 4 vCPUs (AMD EPYC).", "r²SCAN single point (36 atoms, 72 k-points): 14 s on 16 vCPUs (AMD EPYC).", "r²SCAN single point with band energies, 3 runs (36 atoms, 20 k-points): from 13 s (bands at 17 k-points) to 30 s (bands at 71 k-points) on 16 vCPUs, summing to 58 s.", "r²SCAN+SOC single point with band energies (36 atoms, 20 k-points, with a search for the band edges over many further k-points): 42 s on 16 vCPUs (AMD EPYC).", "Together these used 31 vCPU-minutes."]}}